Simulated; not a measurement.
{"formula": "Gd2W3O12", "space_group": "Pbcn", "property": "lattice thermal conductivity", "of": {"temperature_K": 600}, "method": {"name": "the phonons' Boltzmann equation with three-phonon, four-phonon and isotope scattering but none by spins, and wave-like tunnelling between branches, on forces from r²SCAN", "program": "The DFT code, phono3py 4.13 and FourPhonon 1.3, with our own scripts for the force constants", "known_error": "In our tests near 300 K, some in PBEsol, crystals that were too anharmonic for this method or had imaginary modes came out at 0.3 to 4 times the measured value."}, "notes": ["The crystal is taken as perfectly ordered, and any mixing of its elements on one kind of site, as in a solid solution, would usually lower the conductivity, and greatly if their masses differ widely.", "The forces are those of the antiferromagnetic state that was calculated, at 0 K. Heat that the spins carry is left out, and so is their scattering of phonons. That scattering would lower the lattice's part, above all where the spins are disordered. In our test at 300 K, MnF₂, MnO and MnTe, and NiO and Fe₂O₃ with a U, came out at 0.7 to 1.4 times their measured conductivities, but Cr₂O₃ at 3.4 times.", "An element's sites are numbered in the order in which the structure lists them.", "Wavevectors q are in the reciprocal axes of the conventional cell.", "The values leave out spin–orbit coupling.", "The remaining notes are on the crystal's structure and ground state.", "In a wide-gap oxide of Ti, V, Nb, Ta, Mo or W, the gap in r²SCAN is typically 0 to 15% below the measured edge of absorption, by our tests.", "r²SCAN can choose the wrong magnetic order, or give one to a crystal that really has none."], "caution": "Some of these results are doubtful; see the notes after them.", "values": {"conductivity_W_per_m_K": null}, "structure": {"cell": {"a": 14.229, "b": 10.164, "c": 10.267}, "sites": [["Gd", "8d", 0.1178, 0.2492, 0.0312], ["W", "4c", 0, 0.9749, 0.25], ["W", "8d", 0.1425, 0.3905, 0.3851], ["O", "8d", 0.0343, 0.3191, 0.4329], ["O", "8d", 0.0611, 0.1256, 0.8631], ["O", "8d", 0.0818, 0.0762, 0.1665], ["O", "8d", 0.1384, 0.4371, 0.9127], ["O", "8d", 0.1607, 0.3601, 0.2167], ["O", "8d", 0.2353, 0.32, 0.4775]], "relaxed_in": "r²SCAN", "starting_structure": "a calculated one from the Materials Project"}, "ground_state": {"method": "r²SCAN", "program": "dft", "energy_above_hull_meV_per_atom": 32, "magnetic_order": "antiferromagnetic", "kind_of_order_is_decided_in_this_method": false}, "notes_on_the_results": {"notes": ["The conductivity isn't settled, since at 600 K the calculated widths of its phonons are on average 56.6% of their frequencies, counting none as over 100%, and we trust this perturbation theory only up to 8%. Without four-phonon scattering, whose calculated rates are unsure once they are so high, the mean width would be 15.8%. The fitted force constants give no imaginary phonon.", "The mesh of phonons is too coarse for it. The solution itself came to 0.91 W/(m K), as a mean over directions. That and the figures below may be far off, and count as no values. In our tests, crystals that were too anharmonic mostly came out at 0.4 to 0.9 times their measured conductivities, but CuI at 4 times. The force constants were fitted to the forces in 36 randomly displaced supercells, with Born charges found by perturbation theory with PBEsol+U, on the crystal as relaxed in that, with a U of 6.2 eV on W.", "By direction, the solution came to 0.90 W/(m K) along a, 0.93 along b and 0.89 along c.", "The heat capacity is 1.73 MJ/(m³ K). In displacements as large as classical thermal motion's, the cubic forces are 20% of the harmonic ones. The strongest bonds set that figure, which says little of a loosely held atom. Over all the modes, most of which carry little heat, the phonons' widths are on average 56.6% of their frequencies, and would be 15.8% without four-phonon scattering. Four-phonon collisions make 74% of the scattering of those that carry the heat.", "Half of the heat is carried by phonons below 111 cm⁻¹, and nine tenths below 321, in a spectrum that reaches 1009 and whose widest gap runs from 353 to 824. Half is carried by free paths of over 0.07 nm, in modes that hold 5.5% of the heat capacity. Half is carried by phonons that are faster than 1.2 km/s, and half by those that live longer than 0.07 ps. These medians follow whichever modes still carry the heat, so more scattering can raise them.", "By frequency, in steps of 100 cm⁻¹ from zero, the shares of the heat are 48, 30, 9, 8, 0, 0, 0, 0, 0 and 5%. By branch, counted from the lowest at each wavevector, the first 6 carry 6, 9, 2, 3, 1 and 2%, and the other 198 together 77%.", "These are the 8 modes with the largest shares of the heat on this mesh of 75 wavevectors, each with its number of equivalent wavevectors, its frequency, speed and lifetime, and their joint share: branch 2 at q = (0, 1/5, 1/5), ×4, 14 cm⁻¹, 1.4 km/s, 0.60 ps, 2.4%; branch 8 at q = (1/3, 2/5, 1/5), ×8, 31 cm⁻¹, 1.8 km/s, 0.25 ps, 2.4%; branch 2 at q = (0, 0, 1/5), ×2, 13 cm⁻¹, 1.9 km/s, 0.46 ps, 1.9%; branch 2 at q = (0, 1/5, 0), ×2, 14 cm⁻¹, 1.8 km/s, 0.47 ps, 1.8%; branch 66 at q = (1/3, 2/5, 2/5), ×8, 141 cm⁻¹, 2.4 km/s, 0.08 ps, 1.4%; branch 1 at q = (1/3, 0, 1/5), ×4, 17 cm⁻¹, 1.6 km/s, 0.21 ps, 1.3%; branch 1 at q = (0, 1/5, 0), ×2, 10 cm⁻¹, 1.3 km/s, 0.58 ps, 1.2%; branch 2 at q = (1/3, 0, 2/5), ×4, 12 cm⁻¹, 1.8 km/s, 0.24 ps, 1.1%. The modes nearest Γ also stand for the longer waves that the mesh misses, so their shares, and those of the lowest frequencies, depend on the mesh. The four-phonon rates are sampled at random, so the lifetime and share of a mode that is scattered mostly that way can be far off.", "It would be 8% higher without four-phonon scattering, the same with one isotope of each element, and the same by relaxation times. Tunnelling between modes gives 99% of it, or 0.90 W/(m K), which is left out of the shares of the heat above. In grains of 100 nm, whose walls scatter every phonon, it is 0.91 W/(m K), or 100% as much. That includes 0.90 W/(m K) of tunnelling, which was calculated again with the walls' scattering added to the modes' widths. Of the heat in those grains, tunnelling aside, half is carried below 111 cm⁻¹ and nine tenths below 321, and the lowest three branches carry 17%. With tunnelling, the conductivity within such a grain is 0.90 W/(m K) along a, 0.93 along b and 0.89 along c. Tunnelling isn't calculated again for the mean values without four-phonon scattering and with one isotope of each element, but is held at 0.90 W/(m K).", "By the fitted force constants, the lowest optical mode at Γ is 23 cm⁻¹, with 70% of its kinetic energy on O (18% on O4 and 13% on O6) and 27% on W (22% on W1); and the lowest mode of the waves that double the cell, at q = (1/2, 0, 1/2), is 13 cm⁻¹, with 48% of its kinetic energy on W (28% on W2 and 20% on W1), 32% on O and 20% on Gd. Under 40 cm⁻¹ the fit can be off by tens of cm⁻¹, and can hide a weak instability. A mode can be low because its atoms are heavy, so these shares needn't show which atom is held most loosely.", "At 600 K its phonons are strongly damped. Heat then also shifts their frequencies, which is left out, and can change the value by a third or more. The widths and the four-phonon share may be too high, and the conductivity too low, since the crystal has stiff bonds, with phonons up to 1009 cm⁻¹, and where such bonds swing, as in a molecular ion, this method can overstate four-phonon scattering.", "A separate calculation of its harmonic spectrum, by frozen waves, found no imaginary mode at its own wavevectors.", "The remaining notes are on the crystal's structure and ground state.", "The crystal's relaxation began in space group P2_1/c with 68 atoms in the primitive cell, and ended within 0.03 Å of the higher symmetry of space group Pbcn.", "The crystal lies 32 meV per atom above another structure of this formula, one from the Materials Project in space group C2/c.", "The magnetic order is undecided, since the lowest states are too close to rank with confidence."]}, "run_times": {"this_property": ["Drawing of randomly displaced supercells: 6 s on 4 vCPUs (AMD EPYC).", "r²SCAN single point, 40 runs (spin-polarised): from 60 s (204 atoms, 1 k-point) to 10 min (340 atoms, 2 k-points) on 16 vCPUs, summing to 2.5 h.", "PBEsol+U single point (68 atoms, 8 k-points, spin-polarised): 46 s on 16 vCPUs (Intel Xeon).", "PBEsol+U relaxation, 2 runs (68 atoms, spin-polarised): 78 s (8 k-points, 7 steps) and 2.8 min (36 k-points, 2 steps) on 16 vCPUs (Intel Xeon).", "PBEsol+U single point with band energies, 2 runs (68 atoms, 36 k-points, spin-polarised): 2.5 min (bands at 19 k-points) and 7.8 min (bands at 39 k-points) on 16 vCPUs.", "PBEsol+U DFPT permittivity and Born charges with their ground state (68 atoms, 8 k-points, further k-points of its own for the field's response, spin-polarised): 10 min on 16 vCPUs (Intel Xeon).", "phono3py and FourPhonon, phonon Boltzmann transport with three-phonon scattering and randomly sampled four-phonon processes, after a fit of force constants to given forces (68 atoms, 75 three-phonon q-points): 26 min on 16 vCPUs (AMD EPYC).", "Together these used 54 vCPU-hours."]}}